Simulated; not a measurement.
{"formula": "Rb2Y2SnO6", "space_group": "C2/m", "property": "effective masses", "method": {"name": "r²SCAN without spin–orbit coupling or phonons, as the bare bands' conductivity masses, averaged over each edge's carriers at 300 K", "program": "The DFT code and BoltzTraP2 26.3.1", "known_error": "We have no test on bands as narrow as its holes', whose masses depend strongly on the functional, and whose real carriers often hop as small polarons, while in our tests the electrons' masses of 12 semiconductors were 8% off HSE06's."}, "notes": ["A carrier's mass is the harmonic mean over directions.", "The distance to the next band is the least at one k-point, among the states within 0.1 eV of the edge.", "Coordinates of k are in the reciprocal axes of the conventional cell.", "The remaining notes are on the crystal's structure and ground state.", "The gap in r²SCAN is typically 20 to 30% too narrow, by our tests."], "values": {"electron_mass_mₑ": 0.48, "electron_masses_by_direction_mₑ": {"along b": 0.44, "normal to the bc plane": 0.45, "along c": 0.59}, "electron_density_of_states_mass_mₑ": 0.48, "effective_density_of_conduction_states_at_300_K_per_cm3": 8.3e+18, "conduction_bottom_at": "Γ", "distance_to_the_next_conduction_band_eV": 1.87, "hole_mass_mₑ": 3.3, "hole_masses_by_direction_mₑ": {"along b": 2.1, "at 19° from [10−1]": 2.8, "at 9° from [101]": 11}, "hole_density_of_states_mass_mₑ": 5.3, "effective_density_of_valence_states_at_300_K_per_cm3": 3.1e+20, "valence_top_at": "zone-boundary point k = (0, 1, 0)", "distance_to_the_next_valence_band_eV": 0.06}, "structure": {"cell": {"a": 5.855, "b": 10.071, "c": 6.883, "beta": 105.94}, "sites": [["Rb", "4g", 0, 0.1662, 0], ["Y", "4h", 0, 0.3346, 0.5], ["Sn", "2c", 0, 0, 0.5], ["O", "4i", 0.2523, 0, 0.3354], ["O", "8j", 0.2074, 0.158, 0.6646]], "relaxed_in": "r²SCAN", "starting_structure": "a calculated one from the Alexandria database"}, "ground_state": {"method": "r²SCAN", "program": "dft", "energy_above_hull_meV_per_atom": 54, "magnetic_order": "none"}, "run_times": {"this_property": ["r²SCAN single point with band energies (11 atoms, 48 k-points, bands at 77 k-points): 22 s on 4 vCPUs (Intel Xeon).", "r²SCAN single point with band energies, 4 runs (11 atoms, 48 k-points): from 6 s (bands at 258 k-points) to 17 s (bands at 320 k-points) on 16 vCPUs (Intel Xeon), summing to 42 s.", "BoltzTraP2, band interpolation and Boltzmann transport (11 atoms, 7 bands, 591 irreducible k-points): 7 s on 4 vCPUs (Intel Xeon).", "Together these used 13 vCPU-minutes."]}}